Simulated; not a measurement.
{"formula": "Sr4AuN2", "space_group": "Cmcm", "property": "electric field gradients and quadrupole couplings", "method": {"name": "r²SCAN+rVV10", "program": "dft", "known_error": "These runs use's own PAW data, which differ from the ground state's."}, "notes": ["The gradients are for atoms at rest. Vzz is the tensor's principal value of largest size. A coupling is the size of eQVzz/h, for the isotope's tabulated quadrupole moment Q (Stone, IAEA, INDC(NDS)-0833, 2021). A site's number counts its element's sites in the structure's order.", "Spin–orbit coupling is left out, which can move the gradients at and beside Au. In our tests it moved some heavy elements' by next to nothing, and Bi's in Bi₂Se₃ by over half."], "caution": "Some of these results are doubtful; see the notes after them.", "values": {"sites": {"Sr1": {"Vzz_1e21_V_per_m2": 17.3, "asymmetry": 0.01, "isotope": "87Sr", "quadrupole_coupling_size_MHz": 127, "highest_NQR_line_MHz": 21.2}, "Sr2": {"Vzz_1e21_V_per_m2": -18.1, "asymmetry": 0.53, "isotope": "87Sr", "quadrupole_coupling_size_MHz": 133, "highest_NQR_line_MHz": 21.7}, "Sr3": {"Vzz_1e21_V_per_m2": 4.17, "asymmetry": 0.54, "isotope": "87Sr", "quadrupole_coupling_size_MHz": 30.7, "highest_NQR_line_MHz": 5.0}, "Au": {"Vzz_1e21_V_per_m2": 14.1, "asymmetry": 0.8, "Vzz_axis": "along c", "isotope": "197Au", "quadrupole_coupling_size_MHz": 187, "highest_NQR_line_MHz": 103}, "N": {"Vzz_1e21_V_per_m2": 0.78, "asymmetry": 0.15, "isotope": "14N", "quadrupole_coupling_size_MHz": 0.384, "highest_NQR_line_MHz": 0.302}}}, "structure": {"cell": {"a": 3.924, "b": 12.901, "c": 13.458}, "sites": [["Sr", "4a", 0, 0, 0], ["Sr", "4c", 0, 0.4275, 0.25], ["Sr", "8f", 0, 0.2618, 0.5997], ["Au", "4c", 0, 0.1166, 0.25], ["N", "8f", 0, 0.3629, 0.0665]], "relaxed_in": "r²SCAN+rVV10", "starting_structure": "a calculated one from the Alexandria database"}, "ground_state": {"method": "r²SCAN+rVV10", "program": "dft", "energy_above_hull_meV_per_atom": 76, "magnetic_order": "none"}, "notes_on_the_results": {"notes": ["By Löwdin's projections in the DFT code, Au's d orbitals hold 9.72 electrons, and dxy + dx²−y² − (dxz + dyz)/2 − dz² is −0.01, with z along the axis of Vzz. These counts move charge from anions to cations, so they compare only between sites with like neighbours, and to about 0.03 electron. A positive imbalance makes Vzz more positive, but uneven p orbitals, which aren't counted, often outweigh it.", "The gradient at Au is less sure than the known error says. Those of linear gold(I) were 11 to 38% too small, and those of square-planar gold(III) up to 1.9 mm/s off, most of all where the measured one is near zero.", "At Sr1, Sr2, Sr3 and N, a coarser mesh of k-points may change the gradient by up to a quarter, or by 0.04 × 10²¹ V/m² where it is small."]}, "run_times": {"this_property": ["r²SCAN+rVV10 single point with electric field gradients (14 atoms, 576 k-points): 65 s on 4 vCPUs (Intel Xeon).", "r²SCAN+rVV10 single point with electric field gradients on a coarser k-mesh as a check (14 atoms, 324 k-points): 94 s on 4 vCPUs (Intel Xeon).", "r²SCAN+rVV10 single point (14 atoms, 324 k-points): 18 s on 16 vCPUs (AMD EPYC).", "Together these used 15 vCPU-minutes."]}}